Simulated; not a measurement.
{"subject": "4H-SiC with N on 0.781% of the Si sites (3.8×10²⁰ cm⁻³)", "series": ["Dopants on 0.781% of the Si sites of 4H-SiC (3.8×10²⁰ cm⁻³)", "N on Si in 4H-SiC"], "host": {"name": "4H-SiC", "space_group": "P6_3mc", "conventional_vectors_ang": {"a": [1.539, -2.665, 0.0], "b": [-3.078, 0.0, 0.0], "c": [0.0, 0.0, -10.077]}, "about": "Its lattice was relaxed beforehand in our DFT code, with r²SCAN.", "conduction_edge_at": "M", "valence_edge_at": "Γ"}, "cell": {"about": "One neutral dopant in a periodic cell with the undoped lattice, so the dopants form an ordered array, all of them substitutional, with no pairs, clusters or compensating defects. It doesn't show whether so much can be dissolved, or how much of it would be active in a real sample. In particular, one neutral dopant can't form a negative DX centre by taking another's electron.", "formula": "Si127C128N", "nearest_dopants_apart_ang": 12.3, "vectors_ang": [[12.311, 0.0, 0.0], [-6.156, 10.662, 0.0], [0.0, 0.0, 20.154]]}, "structure": {"method": "r²SCAN in VASP 6.6.1 (our patched build), on a k-mesh of 3×3×3, through Γ, with our own optimiser. PBEsol first relaxed 12 starts with no symmetry in a cell of 72 atoms: the dopant on each of the 2 distinct sites, and on the best one or two, with its neighbours moved out or in, with a bond broken in either of two ways, and shaken. r²SCAN then relaxed the lowest few there, each with the symmetry that it nearly had, and the best once more with no symmetry and a bond stretched. The lowest, and up to three others that might be lower at this concentration, were then relaxed in this cell. A form with less symmetry is taken only if it's lower by about 0.03 eV. In r²SCAN, a dopant whose valence differs from the replaced atom's began with a moment, and unless one is given lost it, or was lower without it. A hybrid's own relaxation, which wasn't run, might trap a carrier that this leaves free.", "site": "Si 2a, beside 4 C (quasi-cubic)", "point_group": "m", "keeps_the_site's_symmetry": false, "dopant's_move_ang": 0.31, "bonds_ang": ["C 1.593", "C 1.596", "C 1.596", "C 2.413"], "moment_bohr_magnetons": 1.0, "the_replaced_atom's_bonds_ang": ["C 1.883", "C 1.883", "C 1.883", "C 1.889"], "atoms_near_the_dopant_ang": ["N 0.000 0.000 0.000", "C 0.172 0.099 1.581", "C 0.176 -1.457 -0.627", "C -1.174 0.881 -0.627", "C 1.968 1.136 -0.811", "Si -2.828 0.113 -0.089", "Si -1.316 -2.505 -0.089", "Si -1.322 -0.763 2.392", "Si 1.766 -0.738 2.330", "Si 0.244 1.899 2.330", "Si -1.236 2.764 -0.098", "Si 1.776 -2.452 -0.098", "Si 0.250 -1.570 -2.584", "Si -1.235 1.002 -2.584", "C 0.286 0.165 -3.259", "Si 3.351 0.166 -0.129", "Si 1.819 2.819 -0.129", "C -2.854 0.132 1.788", "C -1.312 -2.537 1.788", "C -2.852 -1.646 -0.726", "Si 1.829 1.056 -2.631", "C -1.295 2.806 1.773", "C 1.783 -2.524 1.773", "C 3.325 0.147 1.759", "C 1.790 2.806 1.759", "C 3.332 -1.616 -0.737", "C 0.267 3.693 -0.737", "Si -2.836 1.914 2.405", "Si 0.239 -3.413 2.405", "Si -2.828 -1.633 -2.620"], "other_forms": [{"energy_over_it_eV": 0.01, "site": "Si 2b, beside 4 C (hexagonal)", "point_group": "m", "keeps_the_site's_symmetry": false, "dopant's_move_ang": 0.34, "bonds_ang": ["C 1.594", "C 1.594", "C 1.598", "C 2.439"], "moment_bohr_magnetons": 1.0}, {"energy_over_it_eV": 0.05, "site": "Si 2b, beside 4 C (hexagonal)", "point_group": "3m", "keeps_the_site's_symmetry": true, "dopant's_move_ang": 0.34, "bonds_ang": ["C 1.602", "C 1.602", "C 1.602", "C 2.430"], "moment_bohr_magnetons": 1.0}, {"energy_over_it_eV": 0.46, "site": "Si 2a, beside 4 C (quasi-cubic)", "point_group": "3m", "keeps_the_site's_symmetry": true, "dopant's_move_ang": 0.04, "bonds_ang": ["C 1.695", "C 1.797", "C 1.797", "C 1.797"], "moment_bohr_magnetons": 0.79}], "notes": ["Another site or form lies close, and the other methods might prefer it."]}, "lattice_strain": {"method": "r²SCAN in VASP 6.6.1 (our patched build): the doped cell's stress, less the undoped cell's and corrected for the plane waves' cutoff and the forces left on its atoms, over the host's stiffness. This is the strain that would free the cell, to first order, averaged over the dopant's orientations. It includes the free carriers' own effect. The bands below are at the undoped lattice, and the gap's further change is the undoped host's under this strain, in r²SCAN.", "known_error": "Against measured lattices, for 17 dopants in Si, Ge, diamond, GaAs, GaSb and two oxides, the median error in the strain over the dopants' density was 0.25 Å³, or 9%, with every sign right, which passed our check. In those oxides, Nb's in SrTiO₃ was 1% too large, and Sn's in In₂O₃ 37% too small. It has no layered host.", "mean_linear_strain_percent": -0.068, "by_axis_percent": {"across c": -0.039, "along c": -0.127}, "linear_strain_over_the_dopants'_density_ang3": -1.81, "gap's_further_change_eV": 0.006}, "bands": {"method": "Each method is a self-consistent run in VASP 6.6.1 (our patched build) on the structure above, with a Gaussian smearing of 0.08 eV and no spin–orbit coupling. Our own script unfolds its orbitals by projecting them on the host's Bloch states. A doped cell's band edge is where most of the weight of the host's edge state has gone, so the dopant's own states may lie in the gap beyond it. Where the dopant splits degenerate states, an edge or valley is the mean of those that fold onto one k-point of the cell. Changes are from the same cell with no dopant, and an edge's own shift is against the mean potential at the cores of the host's atoms beyond the dopant's neighbours. A share on an atom is that of the weight within all the atoms' spheres. Carriers count as free where over half of their orbital (or 35%, if that gives a whole number of them) lies on the host's few states nearest the edge, or nearly all on its nearest dozen, and the edge itself holds some. Two filled orbitals that share one such state evenly count as one. The plane waves reach 430 eV, with the PAW files C_GW, N_GW and Si_GW. The array folds host states near the conduction edge onto each other, and the dopant's self-consistent potential mixes them. The scattering potential is the root-mean-square matrix element between those that first become nearly level, about 0.00 eV from the edge and 1.18 Å⁻¹ apart, times the cell's volume. Where a second band is nearly level at the same wavevector, the mean includes the element with it too, which may be zero by symmetry. In the Born approximation the rate of scattering between them goes as its square. It isn't a mobility, and says nothing of scattering between other states. It's left out where the dopant mixes them strongly with further levels. Levels are from the doped cell's valence edge, and their ranges are over the k-points that were run. The dopant's own are the states with over a quarter of their weight on it, within the energies that were looked at. For these levels, an edge that isn't well defined is taken as the undoped cell's, aligned by the potential at the cores, or, in a cell with no free carriers or partly filled band, as its lowest empty level, if that is higher.", "known_error": "Which of a dopant's carriers are bound, and its own levels, weren't checked against measurements, and one dopant in a cell can't be a mixture of charge states. Mo on 6.25% of In₂O₃'s In sites has no free electrons here in HSE06, though measured Mo-doped films have 2 to 5×10²⁰ cm⁻³. In our tests on F in ZnO and Al in Si, a cutoff of 620 eV with finer grids moved the meta-GGAs' change of gap, Fermi level and mass by at most 1%. For Al in 54 atoms of Si, a finer k-mesh moved HSE06's by 3%, 1% and under 1%. The array's shape matters. For 147 dopants in two shapes of cell, scaled to one concentration, r²SCAN's change of gap differed by a median of 0.012 eV (28% of it), and for one in ten by over 0.04 eV, or more than its own size.", "r²SCAN, a meta-GGA": {"k_mesh": "3×3×3, through Γ", "spin": "It was started with a moment, and the array's moments are all parallel. An edge's level is the two spins' mean.", "outcome": "It gives no free carriers.", "moment_bohr_magnetons": {"cell": 1.0, "in_the_dopant's_sphere": 0.22, "in_its_neighbours'": 0.28}, "undoped_gap_eV": 2.605, "conduction_edge": {"shift_eV": 0.004, "weight_kept_percent": 92, "on_the_dopant_percent": 0.9, "split_in_the_majority_spin_between": [{"shift_eV": -0.052, "weight_percent": 27}, {"shift_eV": 0.019, "weight_percent": 65}], "minority_spin_over_majority_eV": 0.011}, "valence_edge": {"note": "It isn't well defined, since the dopant spreads its weight over levels that lie well apart.", "split_in_the_minority_spin_between": [{"shift_eV": -0.063, "weight_percent": 33}, {"shift_eV": 0.002, "weight_percent": 49}, {"shift_eV": 0.445, "weight_percent": 13}]}, "gap_between_the_cell's_filled_and_empty_bands_at_the_k_points_run_eV": 0.878, "conduction_band_at_the_level_that_one_electron_for_each_dopant_would_reach": {"slope_over_the_undoped_band's": 0.95, "at_each_pair_of_k_points": [0.96, 0.9, 1.0], "with_only_the_seven_nearest_put_down_to_the_array": 0.95, "with_the_array's_own_slowing": 0.97, "weight_kept_percent": 86, "on_the_dopant_percent": 2.2, "mostly_in_its_shell": "s", "on_the_replaced_atom_when_undoped_percent": 0.4}, "scattering_potential_for_electrons_eV_ang3": 48.0, "impurity_bands_in_the_gap": [{"spin": "minority", "mean_eV": 0.3, "range_eV": [0.18, 0.44], "filled_percent": 100, "on_the_dopant_percent": 19, "on_its_neighbours_percent": 24, "can_hold_electrons": 1}, {"spin": "majority", "mean_eV": 0.95, "range_eV": [0.82, 1.01], "filled_percent": 100, "on_the_dopant_percent": 35, "on_its_neighbours_percent": 31, "can_hold_electrons": 1}, {"spin": "minority", "mean_eV": 2.09, "range_eV": [1.89, 2.2], "filled_percent": 0, "on_the_dopant_percent": 26, "on_its_neighbours_percent": 31, "can_hold_electrons": 1}], "dopant's_own_levels": [{"shell": "p", "lies": "in the gap", "spin": "majority", "mean_eV": 0.95, "range_eV": [0.82, 1.01], "filled_percent": 100, "on_the_dopant_percent": 35}], "energies_looked_at_eV": [-1.1, 5.7]}, "TASK, a meta-GGA made for band gaps": {"k_mesh": "3×3×3, through Γ", "spin": "It was started with a moment, and the array's moments are all parallel. An edge's level is the two spins' mean.", "outcome": "It gives no free carriers.", "moment_bohr_magnetons": {"cell": 1.0, "in_the_dopant's_sphere": 0.26, "in_its_neighbours'": 0.27}, "undoped_gap_eV": 2.955, "conduction_edge": {"shift_eV": 0.001, "weight_kept_percent": 92, "on_the_dopant_percent": 1.2, "split_in_the_majority_spin_between": [{"shift_eV": -0.068, "weight_percent": 26}, {"shift_eV": 0.02, "weight_percent": 65}], "minority_spin_over_majority_eV": 0.012}, "valence_edge": {"note": "It isn't well defined, since the dopant spreads its weight over levels that lie well apart.", "split_in_the_minority_spin_between": [{"shift_eV": -0.08, "weight_percent": 22}, {"shift_eV": -0.039, "weight_percent": 11}, {"shift_eV": 0.008, "weight_percent": 49}, {"shift_eV": 0.471, "weight_percent": 13}]}, "gap_between_the_cell's_filled_and_empty_bands_at_the_k_points_run_eV": 0.902, "conduction_band_at_the_level_that_one_electron_for_each_dopant_would_reach": {"slope_over_the_undoped_band's": 0.91, "at_each_pair_of_k_points": [0.89, 0.85, 0.99], "with_only_the_seven_nearest_put_down_to_the_array": 0.91, "with_the_array's_own_slowing": 0.94, "weight_kept_percent": 83, "on_the_dopant_percent": 3.3, "mostly_in_its_shell": "s", "on_the_replaced_atom_when_undoped_percent": 0.4}, "scattering_potential_for_electrons_eV_ang3": 60.0, "impurity_bands_in_the_gap": [{"spin": "minority", "mean_eV": 0.32, "range_eV": [0.19, 0.47], "filled_percent": 100, "on_the_dopant_percent": 18, "on_its_neighbours_percent": 26, "can_hold_electrons": 1}, {"spin": "majority", "mean_eV": 1.05, "range_eV": [0.92, 1.11], "filled_percent": 100, "on_the_dopant_percent": 34, "on_its_neighbours_percent": 33, "can_hold_electrons": 1}, {"spin": "minority", "mean_eV": 2.2, "range_eV": [2.01, 2.3], "filled_percent": 0, "on_the_dopant_percent": 28, "on_its_neighbours_percent": 32, "can_hold_electrons": 1}], "dopant's_own_levels": [{"shell": "p", "lies": "in the gap", "spin": "majority", "mean_eV": 1.05, "range_eV": [0.92, 1.11], "filled_percent": 100, "on_the_dopant_percent": 34}, {"shell": "p", "lies": "in the gap", "spin": "minority", "mean_eV": 2.21, "range_eV": [2.01, 2.3], "filled_percent": 0, "on_the_dopant_percent": 28}], "energies_looked_at_eV": [-1.1, 6.4]}, "LAK, a meta-GGA made for gaps and bonding": {"k_mesh": "3×3×3, through Γ", "spin": "It was started with a moment, and the array's moments are all parallel. An edge's level is the two spins' mean.", "outcome": "It gives no free carriers.", "moment_bohr_magnetons": {"cell": 1.0, "in_the_dopant's_sphere": 0.23, "in_its_neighbours'": 0.28}, "undoped_gap_eV": 3.008, "conduction_edge": {"shift_eV": 0.0, "weight_kept_percent": 91, "on_the_dopant_percent": 1.1, "split_in_the_majority_spin_between": [{"shift_eV": -0.066, "weight_percent": 25}, {"shift_eV": 0.018, "weight_percent": 65}], "minority_spin_over_majority_eV": 0.011}, "valence_edge": {"note": "It isn't well defined, since the dopant spreads its weight over levels that lie well apart.", "split_in_the_minority_spin_between": [{"shift_eV": -0.064, "weight_percent": 33}, {"shift_eV": 0.003, "weight_percent": 49}, {"shift_eV": 0.467, "weight_percent": 13}]}, "gap_between_the_cell's_filled_and_empty_bands_at_the_k_points_run_eV": 1.035, "conduction_band_at_the_level_that_one_electron_for_each_dopant_would_reach": {"slope_over_the_undoped_band's": 0.93, "at_each_pair_of_k_points": [0.94, 0.86, 1.0], "with_only_the_seven_nearest_put_down_to_the_array": 0.93, "with_the_array's_own_slowing": 0.96, "weight_kept_percent": 83, "on_the_dopant_percent": 2.9, "mostly_in_its_shell": "s", "on_the_replaced_atom_when_undoped_percent": 0.5}, "scattering_potential_for_electrons_eV_ang3": 56.0, "impurity_bands_in_the_gap": [{"spin": "minority", "mean_eV": 0.32, "range_eV": [0.21, 0.47], "filled_percent": 100, "on_the_dopant_percent": 21, "on_its_neighbours_percent": 25, "can_hold_electrons": 1}, {"spin": "majority", "mean_eV": 1.06, "range_eV": [0.94, 1.11], "filled_percent": 100, "on_the_dopant_percent": 35, "on_its_neighbours_percent": 33, "can_hold_electrons": 1}, {"spin": "minority", "mean_eV": 2.33, "range_eV": [2.15, 2.42], "filled_percent": 0, "on_the_dopant_percent": 26, "on_its_neighbours_percent": 34, "can_hold_electrons": 1}], "dopant's_own_levels": [{"shell": "p", "lies": "in the gap", "spin": "majority", "mean_eV": 1.06, "range_eV": [0.94, 1.11], "filled_percent": 100, "on_the_dopant_percent": 35}, {"shell": "p", "lies": "in the gap", "spin": "minority", "mean_eV": 2.33, "range_eV": [2.15, 2.42], "filled_percent": 0, "on_the_dopant_percent": 26}], "energies_looked_at_eV": [-1.0, 6.1]}, "no_result": {"HSE06": "It wasn't run in this cell."}, "agreement": "The methods agree on the number of free carriers."}, "run_times": ["PBEsol relaxation of a doped cell in VASP, 12 runs (72 atoms): 264 to 1,174 s each on 8 vCPUs (AMD EPYC, Intel Xeon).", "r²SCAN relaxation of a doped cell in VASP, 12 runs (72 to 256 atoms): 530 to 22,973 s each on 32 vCPUs (AMD EPYC, Intel Xeon).", "r²SCAN bands of the doped cell in VASP (256 atoms): 9,072 s on 32 vCPUs (AMD EPYC).", "r²SCAN bands of the undoped cell in VASP (256 atoms): 3,267 s on 32 vCPUs (Intel Xeon).", "TASK bands of the doped cell in VASP (256 atoms): 11,240 s on 32 vCPUs (AMD EPYC).", "TASK bands of the undoped cell in VASP (256 atoms): 3,277 s on 32 vCPUs (AMD EPYC).", "LAK bands of the doped cell in VASP (256 atoms): 6,285 s on 32 vCPUs (Intel Xeon).", "LAK bands of the undoped cell in VASP (256 atoms): 4,668 s on 32 vCPUs (Intel Xeon).", "r²SCAN stress of the doped cell in VASP (256 atoms): 12,322 s on 32 vCPUs (AMD EPYC).", "r²SCAN stress of the undoped cell in VASP (256 atoms): 3,316 s on 32 vCPUs (AMD EPYC)."]}